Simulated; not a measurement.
{"formula": "Cs3Nb2Cl9", "space_group": "P6_3/mmc", "property": "refractive index and optical absorption", "method": {"name": "r²SCAN+rVV10 by independent particles, moved to HSE06's gap, without excitons, local fields, phonons or spin–orbit coupling", "program": "dft", "known_error": "We have no test on magnets, and in our tests on 54 other crystals with direct gaps over 1.2 eV, it missed the refractive index measured below the gap by 3% on average."}, "notes": ["In a magnet one shift for all transitions is crude, and those within an ion's own shell, which colour many such crystals, are missing.", "The onsets share the error of HSE06's gap. In our one test on a magnet of a 4d or 5d metal HSE06's gap was about 2 eV wider than the measured one, and in 44 magnetic insulators of 3d metals it missed by 0.7 eV on average.", "The remaining notes are on the crystal's structure and ground state.", "Without a U, the gap in r²SCAN+rVV10 of a compound with moments on an open d shell can be several times too narrow.", "r²SCAN+rVV10 can choose the wrong magnetic order, or give one to a crystal that really has none."], "caution": "Some of these results are doubtful; see the notes after them.", "structure": {"cell": {"a": 7.352, "c": 17.286}, "sites": [["Cs", "2b", 0, 0, 0.25], ["Cs", "4f", "1/3", "2/3", 0.0753], ["Nb", "4f", "1/3", "2/3", 0.6736], ["Cl", "6h", 0.4959, 0.9918, 0.25], ["Cl", "12k", 0.1747, 0.3494, 0.5943]], "relaxed_in": "r²SCAN+rVV10", "starting_structure": "a calculated one from the Materials Cloud three-dimensional crystals database, as copied in the data set Massive Atomic Diversity"}, "values": {"refractive_index_at_long_wavelengths": 2.13, "electronic_permittivity": 4.53, "refractive_index_at_589_nm": 1.79, "refractive_index_at_589_nm_by_polarisation": {"across c": 1.87, "along c": 1.6}, "birefringence_at_long_wavelengths": 0.646, "birefringence_at_589_nm": 0.324, "abbe_number": null, "onset_of_direct_absorption_at_1_per_μm_eV": 1.33, "onset_above_band_gap_eV": 0.04, "onset_of_direct_absorption_at_10_per_μm_eV": 1.42, "direct_absorption_at_589_nm_per_μm": 0.24, "efficiency_of_an_ideal_solar_cell_0.5_μm_thick_by_direct_absorption_percent": 21.4}, "ground_state": {"method": "r²SCAN+rVV10", "program": "dft", "energy_above_hull_meV_per_atom": 0, "magnetic_order": "antiferromagnetic"}, "notes_on_the_results": {"notes": ["Every transition is moved up by 0.50 eV, which makes the least direct gap 1.32 eV, as in HSE06. The band gap in HSE06 is 1.29 eV, and without phonons nothing is absorbed between the two.", "The transition across r²SCAN+rVV10's least direct gap is weak: its Kane energy 2|p|²/m is 0.08 eV, as a mean over polarisations (0.00 across c and 0.24 along c). Several states lie at each end, and the Kane energy is summed over those at one end. The first transition at that point whose mean Kane energy is 1 eV or more lies 2.43 eV higher. But absorption is strong just above that gap, so the transition across the least direct gap doesn't describe the edge.", "Some polarisation reaches 1 per μm at 1.32 eV, and at 1.53 eV all of them do, a spread of 0.21 eV. By axis, it is first reached at 1.52 eV across c and 1.32 eV along c.", "Up to 8 eV, the mean ε₂, smoothed, has 5 peaks, of which the lowest in energy and the most prominent are 6.2 at 1.5 eV, 5.8 at 3.8 eV, 1.6 at 4.5 eV and 2.0 at 5.6 eV.", "Light of 589 nm lies above the direct gap, so the index there is the real part of a complex one, which we haven't tested and which can change fast with the wavelength. The mean index rises by 0.3187 from 656 to 486 nm, for an Abbe number of 2.5, which doesn't count, since the crystal absorbs at or near those wavelengths.", "Sunlight (AM1.5G) offers 36.0 mA/cm² above the band gap of 1.29 eV, of which a film 500 nm thick on a mirror, with no reflection at its front, absorbs 23.7. With only the radiative loss of a perfect absorber with that gap, a film's efficiency would be 21.4%.", "The order of its spins splits polarisations that the given structure makes alike, so the spread of the onsets is unsure, and the birefringence may owe something to that order."]}, "run_times": {"this_property": ["HSE06 single point with band energies (56 atoms, 4 k-points, bands at 3 k-points, spin-polarised): 77 s on 32 vCPUs (AMD EPYC).", "r²SCAN+rVV10 single point with independent-particle optics (56 atoms, 54 k-points, 324 empty bands, spin-polarised): 2.9 h on 32 vCPUs (AMD EPYC).", "r²SCAN+rVV10 single point with independent-particle optics (56 atoms, 54 k-points, 1 k-point for the optics, 126 empty bands, spin-polarised): 12 min on 16 vCPUs (AMD EPYC).", "Together these used 96 vCPU-hours."]}}